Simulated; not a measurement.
{"formula": "Au8ZnGe2", "space_group": "C2/m", "property": "Bader charges", "method": {"name": "r²SCAN, with Bader's analysis of the density", "program": "our DFT code", "known_error": "In our tests on over 100 crystals, our DFT code's and VASP's mean charges of an element differed by 0.01 e in the median, and by about 0.3 e at most, in perchlorates, where our DFT code's match a calculation with all the electrons."}, "notes": ["Sites are numbered by element in the order of the structure's list, and are given only where an element's atoms differ by 0.05 e or more.", "A Bader charge is not an oxidation state: in a salt it's usually smaller, and in an alloy it also counts how the atoms share the space.", "Our own script averages the atoms' charges, and gives any maximum of the density on a bond between two like atoms of a non-metal or metalloid to those atoms.", "Electrons between the atoms, as in an electride, count as an atom's unless the density has a maximum there.", "The values leave out spin–orbit coupling."], "structure": {"cell": {"a": 16.099, "b": 3.842, "c": 6.676, "beta": 93.65}, "sites": [["Au", "4i", 0.069, 0, 0.6432], ["Au", "4i", 0.163, 0, 0.1742], ["Au", "4i", 0.3155, 0, 0.4592], ["Au", "4i", 0.4564, 0, 0.746], ["Zn", "2a", 0, 0, 0], ["Ge", "4i", 0.2205, 0, 0.819]], "relaxed_in": "r²SCAN", "starting_structure": "a calculated one from the Alexandria database"}, "values": {"mean_charges_e": {"Au": -0.23, "Zn": 0.69, "Ge": 0.57}, "charges_of_unlike_sites_e": {"Au1": -0.18, "Au2": -0.34, "Au3": -0.2, "Au4": -0.2}, "mean_basin_volumes_Å3": {"Au": 20.4, "Zn": 12.0, "Ge": 15.6}}, "ground_state": {"method": "r²SCAN", "program": "our DFT code", "energy_above_hull_meV_per_atom": 85, "magnetic_order": "none"}, "run_times": {"this_property": ["Our DFT code, r²SCAN single point with Bader charges (11 atoms, 450 k-points): 13 s on 16 vCPUs (AMD EPYC)."]}}